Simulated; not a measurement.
{"formula": "Rb2Ta3MoO12", "space_group": "R-3m", "property": "band gap", "method": {"name": "HSE06, without phonons or spin–orbit coupling", "program": "dft", "known_error": "In our tests HSE06 and r²SCAN disagreed on which magnets are half-metals, as on Co₂MnSi and Co₂FeSi, and we have no test of one spin's gap against measurement."}, "notes": ["HSE06 exaggerates a metal's splitting of the spins, and can make a half-metal of one that really has no such gap, or no moments.", "The calculation keeps the crystal's symmetry, so it could miss a gap that needs orbitals or charges to order, or atoms to pair.", "The remaining notes are on the crystal's structure and ground state.", "Without a U, r²SCAN can turn an insulating oxide or halide with moments into a metal.", "r²SCAN can give a metal moments that are too large, or that the real one lacks, and can choose the wrong order."], "caution": "The crystal's structure or ground state is in some doubt; see the notes after the results.", "values": {"band_gap_eV": 0.0, "gap_of_one_spin_eV": 4.06, "sizes_of_the_largest_moments_within_atomic_spheres_μB": {"O": 0.15}}, "structure": {"cell": {"a": 7.387, "c": 17.953}, "sites": [["Rb", "6c", 0, 0, 0.3761], ["Ta", "9d", 0.5, 0, 0.5], ["Mo", "3a", 0, 0, 0], ["O", "18h", 0.121, 0.879, 0.9386], ["O", "18h", 0.1258, 0.8742, 0.1895]], "relaxed_in": "r²SCAN", "starting_structure": "a calculated one from the Alexandria database"}, "ground_state": {"method": "r²SCAN", "program": "dft", "energy_above_hull_meV_per_atom": 74, "band_gap_eV": 0.0, "band_gap_with_spin_orbit_eV": 0.0, "magnetic_order": "ferromagnetic", "kind_of_order_is_decided_in_this_method": false}, "notes_on_the_results": {"notes": ["It is a half-metal in HSE06: the majority spin has a gap of 4.06 eV, with the Fermi level about 0.4 eV above the gap's lower edge.", "In r²SCAN it is a half-metal too.", "The remaining notes are on the crystal's structure and ground state.", "The magnetic order is undecided, since a rougher run with opposed spins, which are slight within the atomic spheres, ended near or below parallel spins and wasn't followed up.", "The ground state's Fermi level lies about 0.2 eV below a gap of about 2.8 eV, with 1 hole between them for every 18 atoms."]}, "run_times": {"this_property": ["HSE06 single point with band energies (18 atoms, 4×4×4 k-mesh, bands at 4 k-points, spin-polarised): 61 s on 16 vCPUs (AMD EPYC).", "PBEsol+U single point (18 atoms, 2×2×2 k-mesh, spin-polarised): 4 s on 4 vCPUs (AMD EPYC).", "HSE06 single point (18 atoms, 4×4×4 k-mesh, spin-polarised): 26 s on 16 vCPUs (AMD EPYC).", "Together these used 23 vCPU-minutes."]}}